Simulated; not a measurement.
{"formula": "Sr6ScAl(BO3)6", "space_group": "R-3", "property": "point defect", "of": {"defect": "Be on B's site"}, "method": {"name": "r²SCAN supercell at one k-point, searched from several starting structures in PBEsol, corrected for its size, and set against HSE06's band edges", "program": "VASP 6.6.1, with our DFT code for the band edges and the permittivity, and pydefect 0.10.1 for the correction", "known_error": "Twenty-four acceptors' levels were 0.26 eV from measured ones on average, and mostly too deep; formation energies were 0.5 eV off for Schottky and Frenkel pairs, nearly all in halides, and a like calculation of neutral oxygen vacancies was 0.8 eV off."}, "notes": ["Charges from +1 to −1 were calculated, in a supercell of 128 atoms whose images lie 12.0 Å apart. There, at one mean-value k-point, away from Γ, VASP relaxed nine defect structures with PBEsol, and then, with r²SCAN, the best at each charge that the defect held. A relaxation stops, often at its first step in the second functional, once it is predicted to gain under 4 meV more in the first or 8 meV in the second, and that gain is counted. One that runs out of steps may have up to 50 meV left. The size correction (after Kumagai and Oba) uses a static permittivity of 9.9 to 10.5 by axis.", "The remaining notes are on the crystal's structure and ground state.", "The gap in r²SCAN is typically 20 to 30% too narrow, by our tests."], "caution": "Some of these results are doubtful; see the notes after them.", "values": {"host_band_gap_eV": 6.89, "stable_charges": [1, 0, -1], "transition_levels": [{"charges": "+1/0", "above_valence_band_eV": 1.25, "below_conduction_band_eV": 5.64}, {"charges": "0/-1", "above_valence_band_eV": 1.35, "below_conduction_band_eV": 5.54}], "formation_energy_with_fermi_level_at_valence_band_top_eV": {"+1": 0.89, "0": 2.15, "-1": 3.5}, "formation_energy_with_fermi_level_in_mid_gap_eV": 0.05, "growth_for_these_energies": {"favours_the_defect": "most", "chemical_potentials_from_elements_at_0_K_eV": {"Be": -4.86, "B": -5.58}, "in_equilibrium_with": ["O₂ gas at 1000 K and 1 bar", "solid Sr₃(BO₃)₂ from the Materials Project", "solid BeO from the Materials Project", "solid Sc₂O₃ from the Materials Project", "solid Sr₂Al₆O₁₁ from the Materials Project"]}, "unpaired_electrons": {"+1": 0, "0": 1, "-1": 0}, "capture_of_a_carrier": {"charge_before": 0, "captures": "electron", "zero_phonon_line_eV": 5.54, "relaxation_energy_eV": 1.02, "mean_phonon_energy_meV": 67, "huang_rhys_factor": 15.2, "classical_barrier_to_nonradiative_capture_eV": 5.02, "emission_peak_if_radiative_eV": 4.52, "emission_width_at_300_K_eV": 0.66}}, "structure": {"cell": {"a": 12.04, "c": 9.002}, "sites": [["Sr", "18f", 0.0401, 0.4727, 0.305], ["Sc", "3a", 0, 0, 0], ["Al", "3b", 0, 0, 0.5], ["B", "18f", 0.056, 0.1864, 0.2388], ["O", "18f", 0.0108, 0.2643, 0.1914], ["O", "18f", 0.0279, 0.8754, 0.1428], ["O", "18f", 0.0439, 0.1501, 0.3862]], "relaxed_in": "r²SCAN", "starting_structure": "a calculated one from the Materials Cloud three-dimensional crystals database, as copied in the data set Massive Atomic Diversity"}, "ground_state": {"method": "r²SCAN", "program": "our DFT code", "energy_above_hull_meV_per_atom": 0, "magnetic_order": "none"}, "notes_on_the_results": {"notes": ["Aligned by the mean electrostatic potential, HSE06's valence-band top lies 0.85 eV below r²SCAN's, and its conduction-band bottom 0.62 eV above r²SCAN's, whose gap is 5.41 eV with the supercell's settings. Unless it is said below, a deep level stays put while those edges move, so its depth changes by that edge's shift.", "At a charge of −1, it has 3 O at 1.52 to 1.56 Å, where B had 3 O at 1.38 Å. At a charge of 0, with one unpaired electron and 53% of the atoms' spin on one O, it has 3 O at 1.50 to 1.53 Å, where B had 3 O at 1.38 Å. At a charge of +1, it has 4 O at 1.51 to 1.66 Å, where B had 3 O at 1.38 Å, and lies 0.7 Å off the site, and two O have formed a bond of 1.55 Å.", "At a charge of 0 the defect can capture an electron from the conduction-band bottom, which frees 5.54 eV. The atoms then move, by 2.5 amu^½ Å in mass-weighted distance, and give 1.02 eV to phonons, so the emission peaks at 4.52 eV. Of that relaxation, 0.39 eV is the correction for the cell's size, mostly for the ions' polarisation beyond it. The motion and its forces are only those within the cell. By the forces that set off that motion, the phonons' mean energy is 67 meV, and so the Huang–Rhys factor is 15. That makes the band 0.61 eV wide at half its height in the cold, and 0.66 eV at 300 K. The two states' parabolas cross 5.0 eV up, which is the classical barrier to capture without light. Any error in HSE06's gap passes into these energies. Stiff modes rule the phonons' mean energy, so the Huang–Rhys factor is a lower bound. The electron is taken from its band's edge, though by this method it first traps itself in this crystal, by 1.24 eV, which would lower the zero-phonon line by as much. In our tests in GaN, this method's emission peaks were 0.15 to 0.9 eV too low.", "O₂ is taken as no richer than at 1000 K and 1 bar, and all else is at 0 K. With the Fermi level less than 3.40 eV below the conduction-band bottom its energy is below zero, so it would form until it had pushed the Fermi level back.", "The charge 0 is stable by only 0.05 eV, which is within this method's error, so it may not be stable at all. This Be has no valence electron left to give once the defect's charge is −1, so at +1 the further holes are on the host's atoms. Only the nearest neighbours are listed, so longer bonds may be left out. HSE06 often makes so wide a gap too narrow, by a few tenths of an eV or, in the widest, by over 2 eV, so levels may lie further from one edge or both than is given, and one just inside the true gap may be missed. The edges' error also passes into the formation energies of charged states, and of those with a shallow or localised carrier."]}, "run_times": {"this_property": ["Our DFT code, r²SCAN single point (32 atoms, 3×3×3 k-mesh): 7 s on 4 vCPUs (Intel Xeon 6975P-C).", "Our DFT code, HSE06 single point with band energies (32 atoms, 3×3×3 k-mesh, bands at 4 k-points): 2.0 min on 16 vCPUs (AMD EPYC).", "Our DFT code, r²SCAN single point with band energies (32 atoms, 4×4×4 k-mesh, bands at 4 k-points): 4 s on 16 vCPUs (AMD EPYC).", "Our DFT code, r²SCAN DFPT Γ-point phonons, permittivity and Born charges with their ground state (32 atoms, 3×3×3 k-mesh, further k-points of its own for the field's response): 55 s on 16 vCPUs (AMD EPYC).", "pydefect, finite-size charge corrections, 10 runs: 2 to 3 s each on 4 vCPUs, summing to 26 s.", "Its runs, timed or not, include those on the perfect crystal, and any on an element, but not those behind its hull of competing phases."]}}